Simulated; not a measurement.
{"formula": "AgCuS", "space_group": "Pnma", "property": "point defect", "of": {"defect": "interstitial S"}, "method": {"name": "DD-RSH-CAM supercell at one k-point, with the atoms held where r²SCAN left them after a search in PBEsol, and corrected for its size", "program": "VASP 6.6.1, with our DFT code for the band gap and the permittivities, and pydefect 0.10.1 for the correction"}, "notes": ["Charges from 0 to −2 were calculated, in a supercell of 48 atoms whose images lie 10.3 Å apart. There, at one mean-value k-point, away from Γ, VASP relaxed nine defect structures with PBEsol, and then, with r²SCAN, the best at each charge that the defect held. A relaxation stops, often at its first step in the second functional, once it is predicted to gain under 4 meV more in the first or 8 meV in the second, and that gain is counted. One that runs out of steps may have up to 50 meV left. The size correction (after Kumagai and Oba) uses a static permittivity of 12 to 22 by axis.", "Only its likeliest places were calculated, so a lower one may have been missed. Only the nearest neighbours are listed, so longer bonds may be left out.", "The remaining notes are on the crystal's structure and ground state.", "A measured crystal that otherwise matches it is reported with a distortion to a lower symmetry, which the calculated one lacks.", "r²SCAN puts Cu's and Ag's filled d levels too high, so such a compound's gap is typically 0.6 to 1.1 eV too narrow, and can close."], "caution": "Some of these results are doubtful; see the notes after them.", "values": {"host_band_gap_eV": 1.35, "stable_charges": [0], "further_charges_may_be_stable": true, "transition_levels": []}, "structure": {"cell": {"a": 8.156, "b": 3.98, "c": 6.577}, "sites": [["Ag", "4c", 0.0127, 0.25, 0.1787], ["Cu", "4c", 0.24, 0.25, 0.8015], ["S", "4c", 0.2268, 0.25, 0.4519]], "relaxed_in": "r²SCAN", "starting_structure": "a measured one from the Crystallography Open Database"}, "ground_state": {"method": "r²SCAN", "program": "our DFT code", "energy_above_hull_meV_per_atom": 17, "magnetic_order": "none"}, "notes_on_the_results": {"notes": ["VASP then ran DD-RSH-CAM on three of the defect's structures and on the perfect cell, with the atoms held. Those are the states that were stable in r²SCAN or might become so, and the hybrid hasn't tested any other charge. The valence-band top is the perfect cell's highest level, moved by r²SCAN's step from its k-point to the true top, and the gap of 1.3 eV is DD-RSH-CAM's by our DFT code. DD-RSH-CAM's share of exact exchange falls from 100% at short range to 10% at long range, which is the inverse of the crystal's electronic permittivity, and is half way between at 0.4 Å. In our tests DD-RSH-CAM gives Cu₂O its measured gap, but makes those of CuCl, CuBr and CuI 0.5 to 0.8 eV too wide.", "The study in r²SCAN has these doubts. At a charge of −1 the search missed a lower structure, that of the next charge, so its energy and levels aren't settled. That charge may be the lowest in mid-gap, so the energy there isn't settled. The hybrid ran only on its structures, so a level beside a charge of −1 isn't settled here either.", "The defect is neutral at every Fermi level, with no level found in the gap. No positive state was found to be stable in the gap. No negative state was found to be stable in the gap (though the crossing (0/−2) lies only 0.08 eV inside the conduction band).", "Counting from the valence-band top, the study from r²SCAN's energies, in HSE06's gap of 1.2 eV, has (0/−2) at 1.14 eV. That puts (0/−2) 0.08 eV below HSE06's conduction-band bottom. Not all of that study's levels are settled.", "At a charge of 0, it has 1 S at 2.14 Å, 1 Cu at 2.26 Å and 1 Ag at 2.50 Å, and one Ag atom has moved 1.6 Å away from it.", "At a charge of 0, DD-RSH-CAM leaves a force of 0.7 eV/Å, net of any in the perfect cell, on an atom, so that state might gain up to some tenths of an eV by relaxing.", "No run was made at a positive charge, since the search stops where PBEsol shows no level of the defect's own for more holes, so such a state isn't ruled out.", "The remaining notes are on the crystal's structure and ground state.", "The crystal's relaxation began in space group Pmc2_1 with 12 atoms in the primitive cell, and ended within 0.03 Å of the higher symmetry of space group Pnma."], "on_the_method": {"known_error": "This sort of defect wasn't checked systematically, but donors' levels deeper than 0.1 eV were 0.4 eV from measured ones on average, and anion vacancies' 0.2 eV."}}, "run_times": {"this_property": ["Our DFT code, r²SCAN DFPT permittivity and Born charges with their ground state (12 atoms, 200 k-points, further k-points of its own for the field's response): 61 s on 16 vCPUs (AMD EPYC).", "Our DFT code, RPA@r²SCAN dielectric matrix at one q-point with its ground state (12 atoms, 2 k-points, 891 empty bands, 150 eV screening cutoff): 21 s on 16 vCPUs (AMD EPYC).", "Our DFT code, DD-RSH-CAM single point (12 atoms, 72 k-points): 2.0 min on 16 vCPUs (AMD EPYC).", "Our DFT code, DD-RSH-CAM's screened stand-in single point with band energies (12 atoms, 72 k-points, bands at 2 k-points): 2.5 min on 16 vCPUs (AMD EPYC).", "Our DFT code, r²SCAN single point, 2 runs (12 atoms): 11 s (54 k-points) and 27 s (200 k-points) on 4 vCPUs (AMD EPYC).", "Our DFT code, HSE06 single point with band energies (12 atoms, 72 k-points, bands at 2 k-points): 1.9 min on 16 vCPUs (AMD EPYC).", "Our DFT code, r²SCAN single point with band energies (12 atoms, 108 k-points, bands at 4 k-points): 17 s on 4 vCPUs (AMD EPYC).", "Our DFT code, r²SCAN DFPT Γ-point phonons, permittivity and Born charges with their ground state (12 atoms, 200 k-points, further k-points of its own for the field's response): 2.9 min on 16 vCPUs (AMD EPYC).", "pydefect, finite-size charge corrections, 8 runs: 2 to 3 s each on 4 vCPUs, summing to 19 s.", "Its runs, timed or not, include those on the perfect crystal, and the semilocal search for the defect's structures."]}}